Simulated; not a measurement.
{"formula": "TmPO4", "space_group": "I4_1/amd", "property": "the optical frequencies, with the atoms that move in each", "method": {"name": "lattice dynamics at Γ, starting from the crystal as relaxed in HSEsol", "program": "our DFT code", "run_in": "HSEsol", "as_run": ["Our DFT code calculated the vibrations at Γ by perturbation theory in HSEsol, for the relaxed crystal."], "in_general": "The harmonic frequencies at the zone centre of the primitive cell are calculated in the ground state's own method and magnetic order, for a metal or an insulator. They leave out the longitudinal shift, anharmonicity and the rest of the zone, so they can't show that a crystal is stable. Against 15 or more crystals' measurements, r²SCAN's and HSE06's highest frequency was typically 2 or 3% off, more if soft. Our DFT code gives the force constants, or VASP the forces on displaced atoms, from which our own scripts take them. The scripts impose the crystal's symmetry and the acoustic sum rule, and find the modes.", "caveats": ["Our PAW files hold the 4f electrons of Tm in the core, as those of a trivalent ion, so its 4f moments and levels are left out unless a method treats that shell by name."]}, "notes": ["Our DFT code calculated the vibrations at Γ by perturbation theory in HSEsol, for the relaxed crystal."], "values": {"lowest_optical_vibration_at_Γ_in_cm⁻¹": 123, "highest_vibration_at_Γ_without_the_longitudinal_shift_in_cm⁻¹": 1101}, "structure": {"origin_choice": 2, "cell": {"a": 6.76, "c": 5.902}, "sites": [["Tm", "4a", 0, 0.75, 0.125], ["P", "4b", 0, 0.25, 0.375], ["O", "16h", 0, 0.0734, 0.2123]], "relaxed_in": "HSEsol", "starting_structure": "a measured one from the Crystallography Open Database"}, "notes_on_the_results": {"notes": ["Optical vibrations at Γ in cm⁻¹, each with the element that has the largest share of its kinetic energy: 123 (100% O), 137 (×2, 80% Tm), 145 (95% Tm), 191 (×2, 77% O), 208 (×2, 49% O), 242 (100% O), 272 (55% O), 305 (×2, 73% O), 318 (66% O), 330 (100% O), 347 (×2, 97% O), 425 (100% O), 492 (100% O), 519 (×2, 71% O), 569 (100% O), 585 (×2, 78% O), 640 (66% O), 666 (71% O), 1016 (100% O), 1024 (×2, 59% O), 1033 (100% O), 1058 (×2, 60% O), 1099 (55% O), 1101 (61% O). In a polar crystal these are the transverse frequencies.", "Each element's frequency in cm⁻¹, if one of its atoms moved in every primitive cell, all in step, with the other atoms held, as a root mean square over sites and directions: Tm 157, P 757 and O 616. The root mean square of all the frequencies at Γ, with the three acoustic ones as zero, is 593 cm⁻¹."]}, "run_times": {"this_calculation": ["Our DFT code, HSEsol DFPT Γ-point phonons with their ground state (12 atoms, 4×4×4 k-mesh): 6.0 min on 16 vCPUs (AMD EPYC)."]}}